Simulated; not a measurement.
{"formula": "SrMg2AuSi", "space_group": "I4mm", "property": "electric field gradients and quadrupole couplings", "method": {"name": "r²SCAN", "program": "dft", "known_error": "These runs use's own PAW data, which differ from the ground state's."}, "notes": ["The gradients are for atoms at rest. Vzz is the tensor's principal value of largest size. A coupling is the size of eQVzz/h, for the isotope's tabulated quadrupole moment Q (Stone, IAEA, INDC(NDS)-0833, 2021).", "Spin–orbit coupling is left out, which can move the gradients at and beside Au. In our tests it moved some heavy elements' by next to nothing, and Bi's in Bi₂Se₃ by over half."], "caution": "Some of these results are doubtful; see the notes after them.", "values": {"sites": {"Sr": {"Vzz_1e21_V_per_m2": 5.54, "asymmetry": 0.0, "isotope": "87Sr", "quadrupole_coupling_size_MHz": 40.8, "highest_NQR_line_MHz": 6.8}, "Mg": {"Vzz_1e21_V_per_m2": 0.3, "asymmetry": 0.91, "isotope": "25Mg", "quadrupole_coupling_size_MHz": 1.46, "highest_NQR_line_MHz": 0.391}, "Au": {"Vzz_1e21_V_per_m2": -25.3, "asymmetry": 0.0, "Vzz_axis": "along c (towards a neighbouring Si)", "isotope": "197Au", "quadrupole_coupling_size_MHz": 335, "highest_NQR_line_MHz": 167}, "Si": {"Vzz_1e21_V_per_m2": 2.22, "asymmetry": 0.0}}}, "structure": {"cell": {"a": 4.446, "c": 11.611}, "sites": [["Sr", "2a", 0, 0, 0], ["Mg", "4b", 0, 0.5, 0.2401], ["Au", "2a", 0, 0, 0.385], ["Si", "2a", 0, 0, 0.6012]], "relaxed_in": "r²SCAN", "starting_structure": "a calculated one from the Open Quantum Materials Database"}, "ground_state": {"method": "r²SCAN", "program": "dft", "energy_above_hull_meV_per_atom": 7, "magnetic_order": "none"}, "notes_on_the_results": {"notes": ["By Löwdin's projections in the DFT code, Au's d orbitals hold 9.73 electrons, and dxy + dx²−y² − (dxz + dyz)/2 − dz² is +0.05, with z along the axis of Vzz. These counts move charge from anions to cations, so they compare only between sites with like neighbours, and to about 0.03 electron. A positive imbalance makes Vzz more positive, but uneven p orbitals, which aren't counted, often outweigh it.", "The gradient at Au is less sure than the known error says. Those of linear gold(I) were 11 to 38% too small, and those of square-planar gold(III) up to 1.9 mm/s off, most of all where the measured one is near zero.", "At Sr, Mg and Si, a coarser mesh of k-points may change the gradient by up to a quarter, or by 0.04 × 10²¹ V/m² where it is small.", "Where the asymmetry is near 1, Vzz's sign and axis say little."]}, "run_times": {"this_property": ["r²SCAN single point with electric field gradients (5 atoms, 3,888 k-points): 29 s on 4 vCPUs (Intel Xeon).", "r²SCAN single point with electric field gradients on a coarser k-mesh as a check (5 atoms, 1,600 k-points): 16 s on 4 vCPUs (Intel Xeon).", "r²SCAN single point (5 atoms, 864 k-points): 19 s on 4 vCPUs (AMD EPYC).", "Together these used 4.3 vCPU-minutes."]}}